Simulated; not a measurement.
{"formula": "ErPdBi", "space_group": "F-43m", "property": "relaxed structure and ground state", "method": {"name": "LAK", "program": "VASP 6.6.1", "in_general": "The crystal is relaxed with density functional theory in VASP, a plane-wave PAW code, using LAK, a meta-GGA functional, with spin. DFT starts from a learned potential's guess (PET-MAD or PET-OMat) where that lies near the starting structure, and from the starting structure too where the guess goes far. A few collinear magnetic orders are tried wherever a moment survives, and the relaxation keeps the starting symmetry unless such an order lowers it. All this is at 0 K, for perfectly ordered crystals, without zero-point energy, spin–orbit coupling, a Hubbard U or long-range dispersion forces. VASP gives the energies, forces and stresses, and our own optimiser moves the atoms and the cell, with the stress corrected for the finite cutoff.", "caveats": ["Holding 4f in the core can leave false steps in formation energy against La and Lu, which keep it in the valence. We haven't measured them in LAK. A frozen 4f shell overstates the lanthanides' contraction. In our r²SCAN tests against measured cells, insulators' volumes were typically 2% too large with Pr or Nd and 1 to 2% too small with Dy to Tm, against 0.5% too large with Y, La or Lu.", "Our PAW files hold the 4f electrons of Er in the core, as those of a trivalent ion, so its 4f moments and levels are left out unless a method treats that shell by name."]}, "notes": ["Er is calculated as trivalent, with its 4f electrons held in the core, so their moment and levels are left out.", "Holding 4f in the core can leave false steps in formation energy against La and Lu, which keep it in the valence. We haven't measured them in LAK. A frozen 4f shell overstates the lanthanides' contraction. In our r²SCAN tests against measured cells, insulators' volumes were typically 2% too large with Pr or Nd and 1 to 2% too small with Dy to Tm, against 0.5% too large with Y, La or Lu."], "values": {"volume_Å3_per_atom": 25.9, "density_g_per_cm3": 10.31, "formation_energy_eV_per_atom": -0.846, "band_gap_eV": 0.0, "magnetic_order_without_4f_moments": "none"}, "structure": {"cell": {"a": 6.774}, "sites": [["Er", "4a", 0, 0, 0], ["Pd", "4c", 0.25, 0.25, 0.25], ["Bi", "4b", 0.5, 0.5, 0.5]], "relaxed_in": "LAK", "starting_structure": "a calculated one from the Materials Project", "before_relaxation": {"space_group": "F-43m", "cell": {"a": 6.642}, "sites": [["Er", "4a", 0, 0, 0], ["Pd", "4c", 0.25, 0.25, 0.25], ["Bi", "4b", 0.5, 0.5, 0.5]]}}, "notes_on_the_results": {"notes": ["Relaxed ErPdBi: space group F-43m, 3 atoms in the primitive cell, 25.90 Å³ per atom, 10.31 g/cm³", "Neighbours: Er has 4 Pd at 2.93 Å and 6 Bi at 3.39 Å. Pd has 4 Bi at 2.93 Å and 4 Er at 2.93 Å. Bi has 4 Pd at 2.93 Å and 6 Er at 3.39 Å.", "Formation energy: −0.846 eV per atom, from hcp Er (space group P6_3/mmc, with weak ferromagnetic 5d moments in LAK), fcc Pd (space group Fm-3m, ferromagnetic in LAK, unlike the real metal) and rhombohedral Bi (space group R-3m).", "Magnetism: no moments. No lower state came from starting with parallel spins. Er's 4f moment is left out, since its 4f electrons are held in the core.", "Band gap (LAK): none, or under 0.05 eV, as the valence and conduction bands touch or nearly do. The density of states at the Fermi level, averaged over about 0.1 eV, is under 0.02 per eV per atom."]}, "run_times": {"this_calculation": ["The learned potential PET-OMat, first guess at the structure, which DFT may not use (3 atoms): 15 s on 4 vCPUs (AMD EPYC).", "VASP, LAK single point, 3 runs (3 atoms, light settings): from 35 s (7×7×7 k-mesh) to 73 s (7×7×7 k-mesh, spin-polarised) on 4 vCPUs (AMD EPYC), summing to 2.6 min.", "The learned potential PET-OMat, finite-difference Hessian to precondition DFT's relaxation, 2 runs (3 atoms): 7 to 10 s each on 4 vCPUs (AMD EPYC).", "VASP, LAK relaxation, 2 runs (3 atoms): 2.5 min (7×7×7 k-mesh, 4 steps) and 4.0 min (11×11×11 k-mesh, 3 steps) on 4 vCPUs (AMD EPYC).", "VASP, LAK single point with band energies (3 atoms, 8×8×8 k-mesh, bands at 243 k-points): 5.0 min on 4 vCPUs (AMD EPYC).", "Together these used 58 vCPU-minutes."]}}